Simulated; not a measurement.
{"layers_of": "SiH3", "formula": "SiH3", "series": "Only the coverage changes.", "face": "NiSi₂(111)", "about": "Part of a network of reactions for the thermal atomic layer deposition of NiSi2 on itself. The slab was cut from the crystal at rev-vdW-DF2's lattice (a = 5.437 Å), and is 10.9 Å thick, with its lowest 50% of atoms held and Si outermost. In rev-vdW-DF2 it had the lowest surface energy of 18 endings of 9 low-index faces that aren't polar, each in its smallest cell, at chemical potentials midway between those of the film's equilibria with its two neighbouring solids. In rev-vdW-DF2's tests of this slab with Cl, CO and an adatom, a finer k-mesh than the energies' moved an energy of adsorption by up to 0.02 eV (2.5%), a wider cell (where the site was the same) by 0.009 eV (1.1%), and more held layers by 0.01 eV (1.2%), where the percentages are of those energies' mean size.", "method": "Plane-wave PAW DFT in our DFT code. rev-vdW-DF2 made the structures and vibrations, from starts that learned potentials proposed, and r²SCAN+rVV10, optB88-vdW and RPBE are single points on those structures. optB88-vdW is close kin to rev-vdW-DF2, so their agreement shows little. RPBE has no dispersion, so it binds large fragments too weakly, to the slab and to each other. A star marks what is adsorbed. Energies are electronic, with no zero-point energy unless they say so. PET-MAD ran with D3 dispersion. The slab is Ni36Si72, with its lowest 54 atoms held, in a cell of 1.15 nm² by 27.5 Å, with a dipole correction. Its k-mesh is 2×2 shifted for structures and 3×3 shifted for energies, which are extrapolated from a Gaussian smearing of 0.2 eV. Each energy had a search for lower electronic states. rev-vdW-DF2's also tested for a magnet, and the other methods have spin only where it found one. Each layer is the lowest that was found with every copy whole and touching the slab, and with no atom of the slab over about 1.8 Å from its site. It has to repeat with the cell, so an order that doesn't fit is missed. Copies may not come within bonding distance, of about 1.25 single bonds, except by metal, Si or B atoms, or as bare P. Nothing here tests a layer against breaking up, or against a compound of the film.", "known_errors": ["Against 9 binding energies of H, O and small molecules on Ru, Rh and Ir, derived from measurements, the mean absolute error was 0.33 eV (29% of the mean size) in rev-vdW-DF2, 0.49 (43%) in r²SCAN+rVV10, 0.33 (29%) in optB88-vdW and 0.29 (25%) in RPBE. In rev-vdW-DF2, all of them were too strong. RPBE's error is mostly that of NH₃ and two alkanes, which it binds too weakly or not at all. In rev-vdW-DF2, 7 differences between them of over 0.2 eV (0.61 on average) were 25% off, and 100% had the right sign. So rev-vdW-DF2 missed our pass mark (0.2 eV and 25%, with differences under 50% off and 85% right in sign). Trends between faces are barely tested. No measured case had a halogen, a precursor or a large ligand, or was on Mo or a compound.", "Against the 7 densest layers seen in vacuum on Ru and Rh, the mean absolute error was 0.10 of a layer (17% of the mean size) in rev-vdW-DF2, 0.14 (23%) in r²SCAN+rVV10, 0.10 (17%) in optB88-vdW and 0.08 (14%) in RPBE. Ours end where one more molecule binds by under 30 kT, partly at assumed temperatures, and Cl's and Br's were 56% and 31% too dense in rev-vdW-DF2, though slow sticking may limit the measured ones. Against 2 measured falls of binding with coverage on Ru, the mean absolute error was 0.18 eV (41% of the mean size) in rev-vdW-DF2, 0.15 (34%) in r²SCAN+rVV10, 0.18 (40%) in optB88-vdW and 0.07 (16%) in RPBE. So rev-vdW-DF2 met our pass mark (20% in the layers, and 0.2 eV and 50% in the falls). No measured case was of a large ligand, or on Mo or a compound.", "For 42 random fragments and faces, a search twice as long from another seed differed by 0.010 eV a copy on average over 216 counts (4% of their mean change with coverage), and 0.24 at worst, where no atom of the slab had moved by over 0.8 Å. Where one had, it was 0.037 eV a copy on average over 69 counts (11% of their mean change with coverage), and 0.23 at worst.", "In 54 random cases with no spin in the narrower cells, VASP's r²SCAN+rVV10 gave the changes in a copy's mean energy with coverage within 0.011 eV of this program's on average (2.4% of their mean size), and 0.05 eV at worst."], "search": "At each count the learned potential PET-MAD began 80 to 112 relaxations, of ordered and random arrangements and of changes to the lowest. Another learned potential also ranked the lowest, with short anneals. DFT relaxed up to 4 of each count, and a lower one may exist.", "reaction": "SiH4(g) → SiH3* + 0.5 H2(g)", "how_to_read": "A further copy's energy is the mean for those added since the row before. Structures have z from the clean slab's highest atom, and leave out H. Distances between copies leave out H. Only the last listed copy vibrates, with everything else still, and it needn't be a typical one.", "clean_face_in_rev-vdW-DF2": {"sides_Å": [[11.53, 0.0], [-5.77, 9.99]], "repeats_of_its_smallest_cell": 9, "work_function_eV": 4.74, "highest_atoms_Å": "Si 0.06 2.19 -1.44; Si -1.87 5.52 -1.44; Si -3.79 8.85 -1.44; Si 3.90 2.19 -1.44; Si 1.98 5.52 -1.44; Si 0.06 8.85 -1.44; Si 7.75 2.19 -1.44; Si 5.82 5.52 -1.44; Si 3.90 8.85 -1.44; Ni 1.98 1.08 -0.72; Ni 0.06 4.41 -0.73; Ni -1.87 7.74 -0.72; Ni 5.82 1.08 -0.72; Ni 3.90 4.41 -0.72; Ni 1.98 7.74 -0.72; Ni 9.67 1.08 -0.72; Ni 7.75 4.41 -0.72; Ni 5.82 7.74 -0.72; Si 5.82 9.96 0.00; Si 9.67 3.30 0.00; Si 7.75 6.63 0.00; Si -1.87 9.96 0.00; Si 1.98 3.30 0.00; Si 0.06 6.63 0.00; Si 1.98 9.96 0.00; Si 5.82 3.30 0.00; Si 3.90 6.63 0.00"}, "layers": [{"copies": 1, "per_nm²": 0.9, "each_further_copy_eV": {"rev-vdW-DF2": -0.65, "r²SCAN+rVV10": -0.75, "optB88-vdW": -0.67, "RPBE": -0.29, "range": "0.46 eV, 78% of their mean size (0.10 eV without RPBE)", "signs": "agree"}, "in_rev-vdW-DF2": {"copies_by_their_bonds": {"Si to 1 Si": 1}, "bonds_to_the_slab_Å": {"Si–Si": "2.34"}, "mean_bader_charge_e": 0.1, "work_function_eV": 4.71, "largest_move_of_a_slab_atom_Å": 0.05, "the_last_copy's_wavenumbers_cm-1": "49 53 169 285 470 472 819 894 895 2120 2141 2142", "structure_Å": "Si 0.03 -0.01 2.33"}}, {"copies": 3, "per_nm²": 2.6, "each_further_copy_eV": {"rev-vdW-DF2": -0.58, "r²SCAN+rVV10": -0.67, "optB88-vdW": -0.6, "RPBE": -0.15, "range": "0.52 eV, 104% of their mean size (0.09 eV without RPBE)", "signs": "agree"}, "mean_of_all_copies_eV": {"rev-vdW-DF2": -0.61, "r²SCAN+rVV10": -0.7, "optB88-vdW": -0.62, "RPBE": -0.2}, "in_rev-vdW-DF2": {"copies_by_their_bonds": {"Si to 1 Si": 3}, "bonds_to_the_slab_Å": {"Si–Si": "2.35"}, "to_the_nearest_other_copy_Å": "4.58", "mean_bader_charge_e": 0.1, "work_function_eV": 4.65, "largest_move_of_a_slab_atom_Å": 0.08, "the_last_copy's_wavenumbers_cm-1": "58 90 176 281 472 475 816 886 899 2118 2134 2160", "structure_Å": "Si -1.89 9.54 2.31; Si 1.60 3.52 2.31; Si 6.17 3.51 2.32"}}, {"copies": 5, "per_nm²": 4.3, "each_further_copy_eV": {"rev-vdW-DF2": -0.54, "r²SCAN+rVV10": -0.6, "optB88-vdW": -0.58, "RPBE": -0.05, "range": "0.55 eV, 124% of their mean size (0.06 eV without RPBE)", "signs": "agree"}, "mean_of_all_copies_eV": {"rev-vdW-DF2": -0.58, "r²SCAN+rVV10": -0.66, "optB88-vdW": -0.61, "RPBE": -0.14}, "in_rev-vdW-DF2": {"copies_by_their_bonds": {"Si to 1 Si": 5}, "bonds_to_the_slab_Å": {"Si–Si": "2.35 to 2.37"}, "to_the_nearest_other_copy_Å": "4.07 to 4.21", "mean_bader_charge_e": 0.09, "work_function_eV": 4.71, "largest_move_of_a_slab_atom_Å": 0.07, "the_last_copy's_wavenumbers_cm-1": "88 88 226 283 469 469 812 899 899 2126 2148 2149", "structure_Å": "Si 1.97 3.30 2.43; Si 4.43 0.06 2.32; Si -2.06 2.79 2.32; Si 3.54 7.05 2.32; Si -3.80 6.63 2.37"}}, {"copies": 6, "per_nm²": 5.2, "each_further_copy_eV": {"rev-vdW-DF2": -0.24, "r²SCAN+rVV10": -0.32, "optB88-vdW": -0.27, "RPBE": 0.46, "range": "0.78 eV, 242% of their mean size (0.08 eV without RPBE)", "signs": "differ, but only by RPBE's"}, "mean_of_all_copies_eV": {"rev-vdW-DF2": -0.52, "r²SCAN+rVV10": -0.6, "optB88-vdW": -0.55, "RPBE": -0.04}, "in_rev-vdW-DF2": {"copies_by_their_bonds": {"Si to 1 Si": 6}, "bonds_to_the_slab_Å": {"Si–Si": "2.36 to 2.37"}, "to_the_nearest_other_copy_Å": "3.88", "mean_bader_charge_e": 0.08, "work_function_eV": 4.68, "largest_move_of_a_slab_atom_Å": 0.08, "the_last_copy's_wavenumbers_cm-1": "108 110 256 283 460 487 812 904 906 2123 2148 2160", "structure_Å": "Si 2.36 3.06 2.37; Si 7.34 6.41 2.37; Si -1.83 9.50 2.35; Si 3.48 6.82 2.35; Si -1.50 3.57 2.35; Si 7.75 0.43 2.36"}}, {"copies": 7, "per_nm²": 6.1, "each_further_copy_eV": {"rev-vdW-DF2": -0.23, "r²SCAN+rVV10": -0.31, "optB88-vdW": -0.17, "RPBE": 0.69, "range": "1.00 eV, 286% of their mean size (0.14 eV without RPBE)", "signs": "differ, but only by RPBE's"}, "mean_of_all_copies_eV": {"rev-vdW-DF2": -0.48, "r²SCAN+rVV10": -0.56, "optB88-vdW": -0.5, "RPBE": 0.06}, "in_rev-vdW-DF2": {"copies_by_their_bonds": {"Si to 1 Si": 7}, "bonds_to_the_slab_Å": {"Si–Si": "2.35 to 2.37"}, "to_the_nearest_other_copy_Å": "3.96 to 4.07", "mean_bader_charge_e": 0.07, "work_function_eV": 4.69, "largest_move_of_a_slab_atom_Å": 0.13, "the_last_copy's_wavenumbers_cm-1": "107 140 238 276 483 492 821 873 899 2098 2164 2176", "structure_Å": "Si 5.92 10.91 2.22; Si 4.81 6.89 2.25; Si 3.64 -0.95 2.25; Si -2.57 3.98 2.25; Si 1.96 9.97 2.38; Si 0.80 6.06 2.22; Si 4.93 2.94 2.22"}}, {"copies": 8, "per_nm²": 6.9, "each_further_copy_eV": {"rev-vdW-DF2": 0.28, "r²SCAN+rVV10": 0.08, "optB88-vdW": 0.34, "RPBE": 1.14, "range": "1.06 eV, 230% of their mean size (0.26 eV without RPBE)", "signs": "agree"}, "mean_of_all_copies_eV": {"rev-vdW-DF2": -0.39, "r²SCAN+rVV10": -0.48, "optB88-vdW": -0.39, "RPBE": 0.2}, "in_rev-vdW-DF2": {"copies_by_their_bonds": {"Si to 1 Si": 8}, "bonds_to_the_slab_Å": {"Si–Si": "2.34 to 2.38"}, "to_the_nearest_other_copy_Å": "3.48 to 3.94", "mean_bader_charge_e": 0.07, "work_function_eV": 4.69, "largest_move_of_a_slab_atom_Å": 0.12, "the_last_copy's_wavenumbers_cm-1": "120 141 259 280 450 498 816 873 892 2103 2139 2188", "structure_Å": "Si 3.57 0.77 2.18; Si 1.49 9.36 2.20; Si -4.24 7.17 2.28; Si 3.62 5.92 2.30; Si 1.14 3.31 2.24; Si -0.78 0.04 2.30; Si -0.81 6.62 2.22; Si 6.73 3.27 2.23"}}, {"copies": 9, "per_nm²": 7.8, "each_further_copy_eV": {"rev-vdW-DF2": 0.28, "r²SCAN+rVV10": 0.06, "optB88-vdW": 0.33, "RPBE": 1.15, "range": "1.09 eV, 240% of their mean size (0.27 eV without RPBE)", "signs": "agree"}, "mean_of_all_copies_eV": {"rev-vdW-DF2": -0.31, "r²SCAN+rVV10": -0.42, "optB88-vdW": -0.31, "RPBE": 0.3}, "in_rev-vdW-DF2": {"copies_by_their_bonds": {"Si to 1 Si": 9}, "bonds_to_the_slab_Å": {"Si–Si": "2.36"}, "to_the_nearest_other_copy_Å": "3.52 to 3.54", "mean_bader_charge_e": 0.07, "work_function_eV": 4.66, "largest_move_of_a_slab_atom_Å": 0.11, "the_last_copy's_wavenumbers_cm-1": "153 171 289 373 464 512 807 876 927 2139 2162 2218", "structure_Å": "Si 1.21 9.97 2.24; Si 8.90 3.31 2.24; Si -0.37 0.59 2.24; Si 5.44 3.98 2.24; Si 3.52 0.65 2.24; Si -0.71 6.64 2.24; Si -4.17 7.31 2.24; Si 1.55 3.92 2.24; Si 3.48 7.25 2.24"}}, {"copies": 10, "per_nm²": 8.7, "each_further_copy_eV": {"rev-vdW-DF2": 2.27, "r²SCAN+rVV10": 2.5, "optB88-vdW": 2.52, "RPBE": 2.98, "range": "0.71 eV, 28% of their mean size (0.25 eV without RPBE)", "signs": "agree"}, "mean_of_all_copies_eV": {"rev-vdW-DF2": -0.05, "r²SCAN+rVV10": -0.13, "optB88-vdW": -0.03, "RPBE": 0.57}, "in_rev-vdW-DF2": {"copies_by_their_bonds": {"Si to 1 Si": 9, "Si to 1 Ni and 3 Si": 1}, "bonds_to_the_slab_Å": {"Si–Ni": "2.30", "Si–Si": "2.32 to 2.88"}, "to_the_nearest_other_copy_Å": "3.01 to 3.37", "mean_bader_charge_e": 0.07, "work_function_eV": 4.73, "largest_move_of_a_slab_atom_Å": 0.26, "the_last_copy_is_bonded": "Si to 1 Si", "the_last_copy's_wavenumbers_cm-1": "154 187 300 437 505 596 815 883 902 2108 2127 2215", "structure_Å": "Si 1.84 3.23 2.84; Si -0.11 6.86 2.64; Si 6.11 9.06 2.17; Si 1.04 10.16 2.12; Si 4.93 3.39 2.01; Si 7.34 5.79 2.19; Si 9.64 1.16 1.65; Si -2.26 10.13 2.48; Si -1.43 4.11 2.06; Si 3.23 6.81 2.17"}}, {"copies": 11, "per_nm²": 9.5, "each_further_copy_eV": {"rev-vdW-DF2": 2.44, "r²SCAN+rVV10": 2.59, "optB88-vdW": 2.69, "RPBE": 3.09, "range": "0.65 eV, 24% of their mean size (0.25 eV without RPBE)", "signs": "agree"}, "mean_of_all_copies_eV": {"rev-vdW-DF2": 0.17, "r²SCAN+rVV10": 0.12, "optB88-vdW": 0.22, "RPBE": 0.8}, "in_rev-vdW-DF2": {"copies_by_their_bonds": {"Si to 1 Si": 9, "Si to 1 Ni and 2 Si": 1, "Si to 1 Ni and 3 Si": 1}, "bonds_to_the_slab_Å": {"Si–Ni": "2.25 to 2.30", "Si–Si": "2.31 to 2.89"}, "to_the_nearest_other_copy_Å": "2.89 to 3.14", "contacts_of_bonding_length_between_copies": {"Si–Si": 2, "H–Si": 1}, "mean_bader_charge_e": 0.07, "work_function_eV": 4.8, "largest_move_of_a_slab_atom_Å": 0.38, "the_last_copy_is_bonded": "Si to 1 Si", "the_last_copy's_wavenumbers_cm-1": "166 199 287 505 628 724 798 819 877 2027 2124 2150", "structure_Å": "Si 11.52 -0.05 2.49; Si 0.17 6.65 2.81; Si 5.88 0.86 1.63; Si 4.20 6.68 3.02; Si 3.61 4.24 1.57; Si 6.50 3.92 2.17; Si -2.88 6.72 2.04; Si -2.09 3.12 2.83; Si 2.54 9.08 1.98; Si 3.08 -0.01 2.12; Si 0.93 3.24 2.03"}}], "denser_layers": "With 12 copies DFT's relaxations left no such layer: a copy broke up (1 start). So the last row is where the search ended, and a real layer may saturate before or after it.", "whether_the_methods_agree_on_further_copies": {"margin_eV": 0.05, "on_each_member's_sign": {"agree": 6, "disagree": 2, "too_close_to_tell": 1}, "on_each_pair's_order": {"agree": 33, "disagree": 0, "too_close_to_tell": 3}}, "run_times": ["a search for a fragment's layers with the learned potential PET-MAD (156 atoms): 5,621 s on 16 vCPUs (AMD EPYC).", "anneals by molecular dynamics, and relaxations with a learned potential, and not DFT, 10 runs (112 to 156 atoms): 34 to 131 s each on one shared H100.", "relaxations with a learned potential, and not DFT, 10 runs (112 to 156 atoms): 1 to 2 s each on one shared H100.", "rev-vdW-DF2 relaxation of a slab in our DFT code, 38 runs (108 to 156 atoms): 33 to 632 s each on 16 vCPUs (AMD EPYC).", "rev-vdW-DF2 single point on a slab in our DFT code, with a search for lower electronic states, 11 runs (108 to 152 atoms): 26 to 682 s each on 16 vCPUs (AMD EPYC).", "r²SCAN+rVV10 single point on a slab in our DFT code, with a search for lower electronic states, 10 runs (108 to 152 atoms): 128 to 317 s each on 16 vCPUs (AMD EPYC).", "optB88-vdW single point on a slab in our DFT code, with a search for lower electronic states, 10 runs (108 to 152 atoms): 47 to 91 s each on 16 vCPUs (AMD EPYC, Intel Xeon).", "RPBE single point on a slab in our DFT code, with a search for lower electronic states, 10 runs (108 to 152 atoms): 45 to 83 s each on 16 vCPUs (AMD EPYC).", "rev-vdW-DF2 force constants of an adsorbate by finite differences in our DFT code, 9 runs (112 to 152 atoms): 379 to 637 s each on 16 vCPUs (AMD EPYC)."]}